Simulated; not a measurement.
{"formula": "YCl3·6H2O", "space_group": "P2/c", "property": "orbital make-up of the electronic states", "method": {"name": "r²SCAN+rVV10, with Löwdin's projections of the states", "program": "our DFT code", "known_error": "In our tests on 61 crystals, our DFT code and VASP agreed within 0.05 eV on a centre and 1 point on a share nine times in ten, but another choice of orbitals often changes a share by 10 to 60% of itself, and typically moves a centre by 0.1 eV, or by 0.3 for an early metal's d and 0.7 for a metal's p."}, "notes": ["Our DFT code projects the states on free atoms' orbitals, made orthogonal by Löwdin's method, and our own script averages over energy, so counts and shares are approximate.", "A shell's centre is the mean energy of the middle 80% of its filled states, over all its element's atoms, and its marks are the means around their 10% and 90% points. Its count includes its share of the bonds, so a formally empty shell has one too.", "What a shell has below the lowest energy that is counted, as in the 2s bands of N, O and F, is left out, so its count can be short.", "Energies are from the valence-band top, and states are counted down to −12 eV. A shell may have gaps between its marks, so its centre is a mean and needn't be a level. Weight in a distant band can pull a mark far out, and the centre too.", "The shares of the highest filled and the lowest empty state are means over any states that are degenerate with them. Those within 0.3 eV can differ, since a flatter band nearby can outweigh that state.", "The d shell of Y is wide enough to take in part of the neighbours' states, so its weight in the filled states can be too high.", "The remaining notes are on the crystal's structure and ground state.", "In a crystal of molecules, the gap in r²SCAN+rVV10 was typically 35 to 45% narrower than by G₀W₀ in our tests."], "caution": "Some of these results are doubtful; see the notes after them.", "values": {"filled_shells": {"Y 4d": {"electrons_per_atom": 1.1, "centre_eV": -2.77, "lower_mark_eV": -5.2, "upper_mark_eV": -0.7}, "O 2p": {"electrons_per_atom": 5.0, "centre_eV": -3.61, "lower_mark_eV": -7.0, "upper_mark_eV": -0.7}, "H 1s": {"electrons_per_atom": 0.4, "centre_eV": -6.23, "lower_mark_eV": -7.3, "upper_mark_eV": -3.2}, "Cl 3p": {"electrons_per_atom": 5.6, "centre_eV": -0.55, "lower_mark_eV": -1.8, "upper_mark_eV": -0.1}}, "shares_within_0.3_eV_of_the_valence_band_top_percent": {"Cl 3p": 78, "O 2p": 21, "H 1s": 1, "the rest": 1}, "shares_within_0.3_eV_of_the_conduction_band_bottom_percent": {"H 1s": 35, "Y 4d": 19, "O 2p": 3, "Cl 3p": 1, "the rest": 42}, "shares_of_the_highest_filled_state_percent": {"Cl 3p": 77, "O 2p": 22, "H 1s": 1}, "shares_of_the_lowest_empty_state_percent": {"H 1s": 41, "Y 4d": 7, "O 2p": 2, "the rest": 49}}, "structure": {"cell": {"a": 7.776, "b": 6.395, "c": 11.876, "beta": 127.18}, "sites": [["Y", "2e", 0, 0.1573, 0.25], ["O", "4g", 0.0531, 0.4222, 0.1398], ["O", "4g", 0.2654, 0.0517, 0.2227], ["O", "4g", 0.3315, 0.308, 0.4359], ["H", "4g", 0.0329, 0.4492, 0.8903], ["H", "4g", 0.1992, 0.4683, 0.1786], ["H", "4g", 0.2474, 0.0911, 0.1363], ["H", "4g", 0.3267, 0.0885, 0.7449], ["H", "4g", 0.37, 0.3437, 0.5285], ["H", "4g", 0.4647, 0.2537, 0.4557], ["Cl", "2f", 0.5, 0.621, 0.25], ["Cl", "4g", 0.2029, 0.163, 0.9441]], "relaxed_in": "r²SCAN+rVV10", "starting_structure": "a calculated one from the Materials Project"}, "ground_state": {"method": "r²SCAN+rVV10", "program": "our DFT code", "energy_above_hull_meV_per_atom": 0, "magnetic_order": "none"}, "notes_on_the_results": {"notes": ["The rest of the states lies in shells that aren't named, such as most elements' outer s, or in no orbital, as between the atoms. At the conduction-band bottom it is so large that the named shells are a poor description. Most metals' empty p shells aren't projected on, so their neighbours' counts and shares take in part of that weight."]}, "run_times": {"this_property": ["Our DFT code, r²SCAN+rVV10 single point with density of states (44 atoms, 48 k-points, 378-point k-mesh for the density of states): 49 s on 16 vCPUs (AMD EPYC)."]}}